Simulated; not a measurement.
{"series": "Core levels after adsorption of the compounds MCl3 on amorphous HfO₂ with 6.7 OH per nm²", "what_changes": "the central atom M", "about": "These values are gathered from the members' own records, and the series may have further members that aren't given here. A pair of members is compared in the methods that have both. The methods disagree on it if two put it in opposite orders, each by more than any stated margin, and it's otherwise too close to tell if one is within that margin. Signs are counted likewise. A percentage is null where the mean size is within the margin. Agreement between methods doesn't show that they're right.", "quantities": [{"quantity": "shift of the named atom's line from the free molecule's, in eV", "methods_and_checks": ["Plane-wave PAW DFT in VASP 6.6.1, as the difference of total energies with and without a core hole, corrected on a surface for the hole's periodic images. Each functional takes the same structure, which r²SCAN+rVV10 in our DFT code relaxed, mostly from a learned potential's proposal. Each element's binding energies are tied to one measured line, so the functionals' agreement on their size shows little, and it's their changes between members that test them. The runs have a frozen core, and on our test molecules r²SCAN's 2p shifts of Al, Si, P and S were on average 6 to 7% larger than all-electron PySCF's, by up to 0.6 eV, and some metals' were off by as large a share or more. A small shift whose initial- and final-state parts nearly cancel can be off by a larger one. A member with unlike atoms of an element gives the sort that its note names. Unless the quantity names an element, that atom can be of another element from one member to the next, as the one that binds comes first. Outside metals each face has its own zero, its vacuum level, so a change of binding energy between faces includes that of their potentials, and spectra wouldn't show it as it stands. Members can differ in their site and coverage, and their own records have the known errors."], "members": [{"member": "BCl3", "note": "1s of B in BCl3, bonded to 3 Cl, and to O of the surface; counted from free BCl3's B bonded to 3 Cl; its sort is unchecked against measurements", "r²SCAN": -2.57, "HSE06": -2.6, "PBEsol": -2.59}, {"member": "AlCl3", "note": "2p3/2 of Al in AlCl3, bonded to 3 Cl, and to O of the surface; counted from free AlCl3's Al bonded to 3 Cl; its sort is unchecked against measurements", "r²SCAN": -3.12, "HSE06": -3.14, "PBEsol": -3.16}, {"member": "InCl3", "note": "3d5/2 of In in InCl3, bonded to 3 Cl, and to 2 O of the surface; counted from free InCl3's In bonded to 3 Cl; its sort is unchecked against measurements", "r²SCAN": -3.14, "HSE06": -3.12, "PBEsol": -3.19}], "agreement": {"margin": 0.1, "all methods": {"on_each_member's_sign": {"agree": 3, "disagree": 0}, "on_each_pair's_order": {"agree": 2, "disagree": 0, "too_close_to_tell": 1}}, "HSE06 against r²SCAN": {"on_each_member's_sign": {"agree": 3, "disagree": 0}, "on_each_pair's_order": {"agree": 2, "disagree": 0, "too_close_to_tell": 1}, "mean_difference": -0.01, "mean_absolute_difference_as_percent_of_the_mean_size": 0.8, "mean_absolute_difference_in_changes_between_members_as_percent_of_their_mean_size": 8.8}, "PBEsol against r²SCAN": {"on_each_member's_sign": {"agree": 3, "disagree": 0}, "on_each_pair's_order": {"agree": 2, "disagree": 0, "too_close_to_tell": 1}, "mean_difference": -0.0367, "mean_absolute_difference_as_percent_of_the_mean_size": 1.2, "mean_absolute_difference_in_changes_between_members_as_percent_of_their_mean_size": 5.3}}}, {"quantity": "Cl 2p3/2 binding energy from the clean face's vacuum level, in eV", "methods_and_checks": ["Plane-wave PAW DFT in VASP 6.6.1, as the difference of total energies with and without a core hole, corrected on a surface for the hole's periodic images. Each functional takes the same structure, which r²SCAN+rVV10 in our DFT code relaxed, mostly from a learned potential's proposal. Each element's binding energies are tied to one measured line, so the functionals' agreement on their size shows little, and it's their changes between members that test them. The runs have a frozen core, and on our test molecules r²SCAN's 2p shifts of Al, Si, P and S were on average 6 to 7% larger than all-electron PySCF's, by up to 0.6 eV, and some metals' were off by as large a share or more. A small shift whose initial- and final-state parts nearly cancel can be off by a larger one. A member with unlike atoms of an element gives the sort that its note names. Unless the quantity names an element, that atom can be of another element from one member to the next, as the one that binds comes first. Outside metals each face has its own zero, its vacuum level, so a change of binding energy between faces includes that of their potentials, and spectra wouldn't show it as it stands. Members can differ in their site and coverage, and their own records have the known errors."], "members": [{"member": "BCl3", "note": "2p3/2 of Cl in BCl3, bonded to B, and to Hf of the surface; its sort is unchecked against measurements", "r²SCAN": 203.57, "HSE06": 203.59, "PBEsol": 203.55}, {"member": "AlCl3", "note": "2p3/2 of Cl in AlCl3, bonded to Al, and to Hf of the surface; its sort is unchecked against measurements", "r²SCAN": 203.77, "HSE06": 203.77, "PBEsol": 203.72}, {"member": "GaCl3", "note": "2p3/2 of Cl in GaCl3, bonded to Ga, and to Hf of the surface; its sort is unchecked against measurements", "r²SCAN": 203.69, "HSE06": 203.7, "PBEsol": 203.65}, {"member": "InCl3", "note": "2p3/2 of Cl in InCl3, bonded to In, and to Hf of the surface; its sort is unchecked against measurements", "r²SCAN": 203.27, "HSE06": 203.29, "PBEsol": 203.27}], "agreement": {"margin": 0.1, "all methods": {"on_each_member's_sign": {"agree": 4, "disagree": 0}, "on_each_pair's_order": {"agree": 4, "disagree": 0, "too_close_to_tell": 2}}, "HSE06 against r²SCAN": {"on_each_member's_sign": {"agree": 4, "disagree": 0}, "on_each_pair's_order": {"agree": 5, "disagree": 0, "too_close_to_tell": 1}, "mean_difference": 0.0125, "mean_absolute_difference_as_percent_of_the_mean_size": 0.0, "mean_absolute_difference_in_changes_between_members_as_percent_of_their_mean_size": 4.3}, "PBEsol against r²SCAN": {"on_each_member's_sign": {"agree": 4, "disagree": 0}, "on_each_pair's_order": {"agree": 4, "disagree": 0, "too_close_to_tell": 2}, "mean_difference": -0.0275, "mean_absolute_difference_as_percent_of_the_mean_size": 0.0, "mean_absolute_difference_in_changes_between_members_as_percent_of_their_mean_size": 10.5}}}, {"quantity": "shift from the substrate's own line, of a surface atom that the species has changed, in eV", "methods_and_checks": ["Plane-wave PAW DFT in VASP 6.6.1, as the difference of total energies with and without a core hole, corrected on a surface for the hole's periodic images. Each functional takes the same structure, which r²SCAN+rVV10 in our DFT code relaxed, mostly from a learned potential's proposal. Each element's binding energies are tied to one measured line, so the functionals' agreement on their size shows little, and it's their changes between members that test them. The runs have a frozen core, and on our test molecules r²SCAN's 2p shifts of Al, Si, P and S were on average 6 to 7% larger than all-electron PySCF's, by up to 0.6 eV, and some metals' were off by as large a share or more. A small shift whose initial- and final-state parts nearly cancel can be off by a larger one. A member with unlike atoms of an element gives the sort that its note names. Unless the quantity names an element, that atom can be of another element from one member to the next, as the one that binds comes first. Outside metals each face has its own zero, its vacuum level, so a change of binding energy between faces includes that of their potentials, and spectra wouldn't show it as it stands. Members can differ in their site and coverage, and their own records have the known errors."], "members": [{"member": "BCl3", "note": "4f7/2 of surface Hf bonded to 6 O, and to Cl of the species; its sort is unchecked against measurements", "r²SCAN": 0.37, "HSE06": 0.39, "PBEsol": 0.34}, {"member": "AlCl3", "note": "4f7/2 of surface Hf bonded to 6 O, and to Cl of the species; its sort is unchecked against measurements", "r²SCAN": 0.33, "HSE06": 0.35, "PBEsol": 0.31}, {"member": "GaCl3", "note": "4f7/2 of surface Hf bonded to 6 O, and to Cl of the species; its sort is unchecked against measurements", "r²SCAN": 0.3, "HSE06": 0.32, "PBEsol": 0.28}, {"member": "InCl3", "note": "4f7/2 of surface Hf bonded to 6 O, and to Cl of the species; its sort is unchecked against measurements", "r²SCAN": 0.65, "HSE06": 0.68, "PBEsol": 0.59}], "agreement": {"margin": 0.1, "all methods": {"on_each_member's_sign": {"agree": 4, "disagree": 0}, "on_each_pair's_order": {"agree": 3, "disagree": 0, "too_close_to_tell": 3}}, "HSE06 against r²SCAN": {"on_each_member's_sign": {"agree": 4, "disagree": 0}, "on_each_pair's_order": {"agree": 3, "disagree": 0, "too_close_to_tell": 3}, "mean_difference": 0.0225, "mean_absolute_difference_as_percent_of_the_mean_size": 5.5, "mean_absolute_difference_in_changes_between_members_as_percent_of_their_mean_size": 2.8}, "PBEsol against r²SCAN": {"on_each_member's_sign": {"agree": 4, "disagree": 0}, "on_each_pair's_order": {"agree": 3, "disagree": 0, "too_close_to_tell": 3}, "mean_difference": -0.0325, "mean_absolute_difference_as_percent_of_the_mean_size": 7.9, "mean_absolute_difference_in_changes_between_members_as_percent_of_their_mean_size": 11.9}}}]}